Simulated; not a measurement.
{"formula": "TaMoCo", "space_group": "Ima2", "property": "plasma frequency and Fermi velocity", "method": {"name": "r²SCAN", "program": "The DFT code and BoltzTraP2 26.3.1", "known_error": "In our tests on 28 metals, its plasma frequencies missed the measured ones by 13% in the median and were mostly too high, most of all in the magnets Fe and FeSn, at 1.7 and 2.6 times the measured."}, "notes": ["BoltzTraP2 interpolated the bands from 1000 irreducible k-points. The sums over the Fermi surface are at 300 K, without spin–orbit coupling. The plasma frequency is Drude's, unscreened. All electrons are taken to have one mean free path λ, which isn't calculated. Correlations that make electrons heavier are left out.", "The remaining notes are on the crystal's structure and ground state.", "r²SCAN puts the magnetic metals Cr, Fe and Co too low in energy beside many of their compounds, so one that has been made can seem unstable, most of all where that element is among its competing phases."], "structure": {"cell": {"a": 4.855, "b": 5.998, "c": 6.005}, "sites": [["Ta", "4b", 0.25, 0.1589, 0], ["Mo", "4b", 0.25, 0.6609, 0.1809], ["Co", "4a", 0, 0, 0.3419]], "relaxed_in": "r²SCAN", "starting_structure": "a calculated one from the Alexandria database"}, "values": {"plasma_frequency_eV": 3.33, "rms_fermi_velocity_1e5_m_per_s": 2.46, "resistivity_times_mean_free_path_1e-16_ohm_m2": 11.9, "lowest_plasma_frequency_eV": 3.27, "highest_plasma_frequency_eV": 3.37, "resistivity_times_mean_free_path_along_best_axis_1e-16_ohm_m2": 11.3, "resistivity_times_mean_free_path_along_worst_axis_1e-16_ohm_m2": 12.2}, "ground_state": {"method": "r²SCAN", "program": "dft", "energy_above_hull_meV_per_atom": 108, "magnetic_order": "none"}, "notes_on_the_results": {"notes": ["The plasma frequency is 3.37 eV along c, 3.35 along a and 3.27 along b, with a root mean square of 3.33. On their own k-mesh, these sums have 1.02 states per eV and atom at the Fermi level.", "The resistivity times λ is 11.3 × 10⁻¹⁶ Ω m² along a, 12.2 along c and 12.2 along b, with a harmonic mean of 11.9."]}, "run_times": {"this_property": ["r²SCAN single point with band energies, 3 runs (6 atoms, 500 k-points): from 16 s (bands at 145 k-points) to 28 s (bands at 320 k-points) on 4 vCPUs (AMD EPYC), summing to 71 s.", "r²SCAN single point with band energies, 2 runs (6 atoms, 500 k-points): 13 s (bands at 390 k-points) and 13 s (bands at 1,000 k-points) on 16 vCPUs (AMD EPYC).", "BoltzTraP2, band interpolation and Boltzmann transport, 3 runs (6 atoms, 5 bands): from 4 s (145 irreducible k-points) to 7 s (1,000 irreducible k-points) on 4 vCPUs (Intel Xeon), summing to 15 s.", "Together these used 13 vCPU-minutes."]}}